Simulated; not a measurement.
{"formula": "Ag4CuSn3Se8", "space_group": "C2/m", "property": "band gap", "method": {"name": "HSE06, without phonons or spin–orbit coupling", "program": "dft", "known_error": "In our tests HSE06 left no gap in two magnets that are measured to have one of about 1 eV or more."}, "notes": ["The calculation keeps the crystal's symmetry, so it could miss a gap that needs orbitals or charges to order, or atoms to pair."], "caution": "The crystal's structure or ground state is in some doubt; see the notes after the results.", "values": {"band_gap_eV": 0.0, "sizes_of_the_largest_moments_within_atomic_spheres_μB": {"Cu": 0.33}}, "structure": {"cell": {"a": 13.831, "b": 7.829, "c": 7.994, "beta": 124.83}, "sites": [["Ag", "2a", 0, 0, 0], ["Ag", "2b", 0, 0.5, 0], ["Ag", "4e", 0.25, 0.25, 0], ["Cu", "2c", 0, 0, 0.5], ["Sn", "2d", 0, 0.5, 0.5], ["Sn", "4f", 0.25, 0.25, 0.5], ["Se", "4i", 0.2495, 0, 0.2462], ["Se", "4i", 0.2734, 0, 0.7722], ["Se", "8j", -0.0006, 0.222, 0.7231]], "relaxed_in": "r²SCAN", "starting_structure": "a calculated one from the Alexandria database"}, "ground_state": {"method": "r²SCAN", "program": "dft", "energy_above_hull_meV_per_atom": 35, "band_gap_eV": 0.0, "band_gap_with_spin_orbit_eV": 0.0, "magnetic_order": "antiferromagnetic"}, "notes_on_the_results": {"notes": ["The remaining notes are on the crystal's structure and ground state.", "DFT often gives a metal weak moments that the real one lacks, so this one's may not be real."]}, "run_times": {"this_property": ["HSE06 single point with band energies (32 atoms, 9 k-points, bands at 9 k-points, spin-polarised): 2.8 min on 32 vCPUs (Intel Xeon).", "PBEsol+U single point (32 atoms, 4 k-points, spin-polarised): 25 s on 4 vCPUs (Intel Xeon).", "HSE06 single point (32 atoms, 9 k-points, spin-polarised): 93 s on 16 vCPUs (AMD EPYC).", "Together these used 1.9 vCPU-hours."]}}